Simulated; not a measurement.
{"formula": "CsLuSe2", "space_group": "R-3m", "property": "spin–orbit splittings at the band edges", "method": {"name": "r²SCAN with spin–orbit coupling", "program": "dft", "known_error": "In our tests on 11 semiconductors with no atom heavier than tellurium, r²SCAN's split-off energies were typically 5% under the measured ones (in Carrier and Wei, arXiv:cond-mat/0403409), while its gaps are usually too narrow, and its spin splittings have had only one test against measurement (Sakano et al., arXiv:1205.3005)."}, "notes": ["The bands, and so the gap, were made self-consistent with spin–orbit coupling, with no atom moved.", "The crystal has an inversion, which with time reversal keeps every level twofold, so no band's spins are split.", "Coordinates of k are in the reciprocal axes of the conventional cell.", "The remaining notes are on the crystal's structure and ground state.", "The gap in r²SCAN+rVV10 is typically 20 to 30% too narrow, by our tests."], "structure": {"cell": {"a": 4.127, "c": 24.884}, "sites": [["Cs", "3a", 0, 0, 0], ["Lu", "3b", 0, 0, 0.5], ["Se", "6c", 0, 0, 0.2279]], "relaxed_in": "r²SCAN+rVV10", "starting_structure": "a calculated one from the Alexandria database"}, "values": {"r²SCAN_gap_without_the_coupling_eV": 2.11, "r²SCAN_gap_with_the_coupling_eV": 1.95, "valence_top_at": "Γ", "conduction_bottom_at": "zone-boundary point k = (0, 0.5, 1)", "valence_split_off_energy_eV": 0.43, "valence_spin_splitting_meV": 0, "valence_spin_splitting_coefficient_α_eV_Å": 0, "conduction_spin_splitting_meV": 0, "conduction_spin_splitting_coefficient_α_eV_Å": 0}, "ground_state": {"method": "r²SCAN+rVV10", "program": "dft", "energy_above_hull_meV_per_atom": 0, "magnetic_order": "none"}, "notes_on_the_results": {"notes": ["Without the coupling, the valence edge at Γ has three levels within 230 meV. With it, the second pair of levels there lies 143 meV lower than the first, and the third 549 meV lower. That fits one threefold level which the crystal field has split, with a split-off energy of 434 meV, though the levels' orbitals weren't examined.", "Without the coupling, the conduction edge isn't a threefold level that lies clear of the other bands, so it gets no split-off energy."]}, "run_times": {"this_property": ["r²SCAN single point, 2 runs (4 atoms): 5 s (100 k-points) and 9 s (392 k-points) on 4 vCPUs.", "r²SCAN single point with band energies, 2 runs (4 atoms, 100 k-points): 5 s (bands at 8 k-points) and 7 s (bands at 50 k-points) on 4 vCPUs (AMD EPYC).", "r²SCAN+SOC single point with band energies (4 atoms, 100 k-points, with a search for the band edges over many further k-points): 9 s on 16 vCPUs (Intel Xeon).", "Together these used 4.1 vCPU-minutes."]}}